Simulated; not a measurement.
{"step": "cyclo[CH(SiCl)CHCHCHCH]* → cyclo[CH(Si)CHCHCHCH]* + Cl*", "face": "ZrSi₂(021)", "about": "Part of a network of reactions for the thermal atomic layer deposition of ZrSi2 on itself. The slab was cut from the crystal at rev-vdW-DF2's lattice (a = 3.698, b = 14.789, c = 3.674 Å), and is 8.9 Å thick, with its lowest 56% of atoms held and Si outermost. In rev-vdW-DF2 it had the lowest surface energy, by only 2.8%, of 36 endings of 9 low-index faces that aren't polar, each in its smallest cell, at chemical potentials midway between those of the film's equilibria with its two neighbouring solids. In rev-vdW-DF2's tests of this slab with Cl, CO and an adatom, a finer k-mesh than the energies' moved an energy of adsorption by up to 0.02 eV (1.3%), a wider cell (where the site was the same) by 0.03 eV (2.3%), and more held layers by 0.10 eV (7.1%), where the percentages are of those energies' mean size. By rev-vdW-DF2's static energies this ending would take up more Si even at the film's Si-poor limit, so a lone fragment here binds to a face that would probably be partly covered.", "method": "Plane-wave PAW DFT in our DFT code. rev-vdW-DF2 made the structures and vibrations, from starts that learned potentials proposed, and r²SCAN+rVV10, optB88-vdW and RPBE are single points on those structures. optB88-vdW is close kin to rev-vdW-DF2, so their agreement shows little, and RPBE has no dispersion, so it binds large fragments too weakly. A star marks what is adsorbed. Each fragment is alone in its cell on a clean face, where a film that grows is crowded and rough. Energies are electronic, with no zero-point energy unless they say so. The slab is Zr18Si36, with its lowest 30 atoms held, in a cell of 0.92 nm² by 27.5 Å, with a dipole correction. Its k-mesh is 2×2 shifted for structures and 3×3 for energies, which are extrapolated from a Gaussian smearing of 0.2 eV. Each energy had a search for lower electronic states. rev-vdW-DF2's also tested for a magnet, and the other methods have spin only where it found one. Wavenumbers are with the slab held still, so by the reduced mass the stretch of a bond to one of its atoms is too low, by up to about half where that atom is much the lighter. Reactants and products are each at their lowest found, and apart, from runs that aren't among those timed here. Atoms count as bonded within 1.22 times the sum of their covalent radii plus 0.1 Å, and hollows of different stacking aren't told apart.", "search": "The learned potential PET-MAD began 18 scans and 40 guesses with the bonds half made, and refined the lowest, which it also tried at 24 other places. Another learned potential climbed from 32 copies of the lowest tops. DFT tried 4 of the lowest paths, and a lower one may exist. Moves between sites and conformers are taken to be faster than the step. One calculator jumped between all these structures, which is the likely cause of any warning on its trajectory's energy.", "known_errors": ["Against 15 barriers of small molecules on Ru, Rh, Ir and NiAl, derived from measurements (three are those of functionals that match molecular beams, one of them RPBE), the mean absolute error was 0.41 eV (46% of the mean size) in rev-vdW-DF2, 0.50 (55%) in r²SCAN+rVV10, 0.35 (39%) in optB88-vdW and 0.16 (18%) in RPBE. On average rev-vdW-DF2 put the 7 from the gas 0.56 eV (77%) too low, the 5 splittings on the surface 0.29 eV (31%) too low and the 3 recombinations 0.28 eV (22%) too high. In rev-vdW-DF2, 29 differences between them of over 0.2 eV (0.87 on average) were 58% off, and 86% had the right sign. So rev-vdW-DF2 missed our pass mark (0.2 eV and 25%, with differences under 50% off and 85% right in sign). RPBE met it. Trends between faces are barely tested. No measured case had a halogen, a precursor or a large ligand, or was on Mo or a silicide.", "A random 162 steps were searched again on PET-MAD alone, about three times as hard and from another seed. In rev-vdW-DF2 its top was over 0.1 eV lower (about 14% of a typical barrier) in 24, and that much higher in 11. Only 10 of the lower ones were converged saddles that lead to the products, and those were at most 0.5 eV lower.", "As a test of the program alone, VASP made r²SCAN+rVV10 single points on the same structures for 1099 steps of smaller fragments without spin. Its barriers differed from our DFT code's by a mean 0.004 eV (0.6% of their mean size), and by at most 0.03."], "outcome": "The top is a saddle that was converged on DFT's forces, with a negative curvature along its mode. DFT relaxations from its two sides gave the structures before and after it. Those could stop at 0.05 eV/Å, so either may be a shelf and no true minimum.", "top_above_the_reactants_eV": {"rev-vdW-DF2": 0.39, "r²SCAN+rVV10": 0.57, "optB88-vdW": 0.34, "RPBE": 0.23, "range": "0.34 eV, 89% of their mean size (0.23 eV without RPBE)"}, "reaction_energy_eV": {"rev-vdW-DF2": -0.8, "r²SCAN+rVV10": -0.78, "optB88-vdW": -0.77, "RPBE": -0.96, "range": "0.19 eV, 23% of their mean size (0.03 eV without RPBE)", "signs": "agree"}, "rates": {"about": "By transition-state theory, at kT/h over the highest in free energy of the top and the two sides, with no tunnelling, diffusion or count of equivalent paths. Where two fragments meet, a constant is per site, and is to be multiplied by both coverages. The adsorbate's atoms vibrate harmonically on a rigid slab, with imaginary modes and those under 50 cm⁻¹ raised to that, which understates the entropy of what is loosely bound.", "°C": [200, 300, 400], "forward": {"rev-vdW-DF2_zero_point_change_to_the_top_eV": -0.01, "rev-vdW-DF2_prefactor_over_the_top_at_300_°C_per_s": "1.2e+14", "log10_rate_constant_per_s": {"rev-vdW-DF2": [9.9, 10.7, 11.3], "r²SCAN+rVV10": [8.1, 9.2, 10.0], "optB88-vdW": [10.5, 11.2, 11.7], "RPBE": [11.6, 12.1, 12.5], "range": [3.5, 2.9, 2.5], "range_without_RPBE": [2.4, 2.0, 1.7]}}, "backward": {"rev-vdW-DF2_zero_point_change_to_the_top_eV": -0.01, "rev-vdW-DF2_prefactor_over_the_top_at_300_°C_per_s": "5.9e+12", "log10_rate_constant_per_s": {"rev-vdW-DF2": [0.1, 2.3, 3.9], "r²SCAN+rVV10": [-1.4, 1.1, 2.8], "optB88-vdW": [1.0, 3.1, 4.5], "RPBE": [0.2, 2.4, 4.0], "range": [2.4, 2.0, 1.7], "range_without_RPBE": [2.4, 2.0, 1.7]}}}, "in_rev-vdW-DF2": {"apart": {"cyclo[CH(SiCl)CHCHCHCH]*": "Si to 2 Si and 1 Zr; C to 1 Si (×2)", "Cl*": "Cl to 1 Si and 1 Zr", "cyclo[CH(Si)CHCHCHCH]*": "Si to 3 Si and 2 Zr"}, "along_the_path": {"before": {"eV_against_the_top_on_the_structures_mesh": -0.18, "parting_Cl1–Si2_Å": 2.22, "bonded": "Cl to 1 Zr; Si to 2 Si and 2 Zr"}, "top": {"eV_against_the_top_on_the_structures_mesh": 0.0, "parting_Cl1–Si2_Å": 2.7, "bonded": "Cl to 1 Si and 1 Zr; Si to 2 Si and 2 Zr"}, "after": {"eV_against_the_top_on_the_structures_mesh": -0.94, "parting_Cl1–Si2_Å": 4.51, "bonded": "Cl to 1 Si and 1 Zr; Si to 2 Si and 2 Zr"}}, "at_the_top": {"bonds_to_the_slab_Å": {"Cl1–Si(s)": [2.64], "Cl1–Zr(s)": [2.78], "Si2–Si(s)": [2.28, 2.35], "Si2–Zr(s)": [2.81, 3.11]}, "own_bonds_Å": {"Cl1–Si2": 2.7, "Si2–C3": 1.94, "C3–C5": 1.49, "C5–C7": 1.37, "C7–C9": 1.44, "C3–C11": 1.48, "C9–C11": 1.37}, "bader_charge_e": -0.65, "bader_charges_e": {"Cl1": -0.64, "Si2": 0.51, "C3": -0.58, "C5": -0.07, "C7": -0.03, "C9": -0.03, "C11": -0.06}, "work_function_eV": {"clean": 4.95, "with_it": 4.44}, "d_band_centre_of_the_bonded_atoms_when_clean_eV": 1.29, "largest_move_of_a_slab_atom_Å": 0.15, "wavenumbers_cm-1": "113i 41 58 75 88 107 109 165 190 210 325 446 560 679 719 753 807 808 890 897 913 948 973 1025 1072 1098 1209 1275 1373 1419 1522 3031 3111 3121 3135 3141", "structure_Å": "Cl1 0.00 0.00 1.39; Si2 -1.02 -2.46 0.96; C3 -1.21 -2.70 2.88; H4 -1.65 -1.77 3.27; C5 0.17 -3.07 3.26; H6 1.00 -2.37 3.32; C7 0.21 -4.43 3.44; H8 1.11 -5.01 3.65; C9 -1.11 -4.97 3.26; H10 -1.37 -6.03 3.34; C11 -1.98 -3.96 2.96; H12 -3.05 -4.05 2.76; Zr(s) 0.52 -0.83 -1.21; Si(s) -0.10 1.92 -0.40; Zr(s) -1.59 -3.99 -1.33; Si(s) -2.34 -1.29 -0.48; Si(s) 0.93 -3.45 0.11"}}, "run_times": ["a search for a fragment's poses with the learned potential PET-MAD (66 atoms): 513 s on 16 vCPUs (AMD EPYC).", "a search for a step's saddles with the learned potential PET-MAD (66 atoms): 722 s on 16 vCPUs (AMD EPYC).", "rev-vdW-DF2 search for a saddle and its ends in our DFT code, with the learned potential PET-MAD choosing the steps, 2 runs (66 atoms): 762 to 792 s each on 16 vCPUs (Intel Xeon).", "rev-vdW-DF2 relaxation of a slab in our DFT code (54 atoms): 18 s on 16 vCPUs (AMD EPYC).", "rev-vdW-DF2 single point on a slab in our DFT code, with a search for lower electronic states, 3 runs (54 to 66 atoms): 10 to 330 s each on 16 vCPUs (AMD EPYC, Intel Xeon).", "r²SCAN+rVV10 single point on a slab in our DFT code, with a search for lower electronic states, 2 runs (54 to 66 atoms): 58 to 227 s each on 16 vCPUs (AMD EPYC, Intel Xeon).", "optB88-vdW single point on a slab in our DFT code, with a search for lower electronic states, 2 runs (54 to 66 atoms): 57 to 75 s each on 16 vCPUs (Intel Xeon).", "RPBE single point on a slab in our DFT code, with a search for lower electronic states, 2 runs (54 to 66 atoms): 19 to 42 s each on 16 vCPUs (AMD EPYC, Intel Xeon).", "searches for saddles and their ends with a learned potential, and not DFT (66 atoms): 33 s on one shared H100.", "rev-vdW-DF2 force constants of an adsorbate by finite differences in our DFT code, 2 runs (66 atoms): 398 to 611 s each on 16 vCPUs (AMD EPYC, Intel Xeon)."]}